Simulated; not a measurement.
{"fragment": "CH2C", "formula": "C2H2", "face": "RhAl(110)", "about": "Part of a network of reactions for the thermal atomic layer deposition of RhAl on itself. The slab was cut from the crystal at rev-vdW-DF2's lattice (a = 2.990 Å), and is 6.4 Å thick, with its lowest 50% of atoms held and Al and Rh outermost. In rev-vdW-DF2 it had the lowest surface energy of 8 endings of 5 low-index faces that aren't polar, each in its smallest cell, at chemical potentials midway between those of the film's equilibria with its two neighbouring solids. In rev-vdW-DF2's tests of this slab with Cl, CO and an adatom, a finer k-mesh than the energies' moved an energy of adsorption by up to 0.04 eV (2.3%), a wider cell (where the site was the same) by 0.009 eV (0.5%), and more held layers by 0.06 eV (3.7%), where the percentages are of those energies' mean size.", "method": "Plane-wave PAW DFT. rev-vdW-DF2 made the structures and vibrations, from starts that learned potentials proposed, and r²SCAN+rVV10, optB88-vdW and RPBE are single points on those structures. optB88-vdW is close kin to rev-vdW-DF2, so their agreement shows little, and RPBE has no dispersion, so it binds large fragments too weakly. A star marks what is adsorbed. Each fragment is alone in its cell on a clean face, where a film that grows is crowded and rough. Energies are electronic, with no zero-point energy unless they say so. The slab is Al32Rh32, with its lowest 32 atoms held, in a cell of 1.01 nm² by 22.5 Å, with a dipole correction. Its k-mesh is 2×2 shifted for structures and 3×3 for energies, which are extrapolated from a Gaussian smearing of 0.2 eV. Each energy had a search for lower electronic states. rev-vdW-DF2's also tested for a magnet, and the other methods have spin only where it found one. Free molecules and solids were relaxed in rev-vdW-DF2 too, in cells and meshes of their own, and each method has one cutoff for them and the slab. Atoms count as bonded within 1.22 times the sum of their covalent radii plus 0.1 Å, and hollows of different stacking aren't told apart. Wavenumbers are with the slab held still, so by the reduced mass the stretch of a bond to one of its atoms is too low, by up to about half where that atom is much the lighter.", "search": "The learned potential PET-MAD relaxed 40 starts, which were made by docking it at random sites. It then tried 16 changes to the lowest. Another learned potential relaxed 96 more starts. DFT relaxed 5 of the proposed structures.", "known_errors": ["Against 9 binding energies of H, O and small molecules on Ru, Rh and Ir, derived from measurements, the mean absolute error was 0.33 eV (29% of the mean size) in rev-vdW-DF2, 0.49 (43%) in r²SCAN+rVV10, 0.33 (29%) in optB88-vdW and 0.29 (25%) in RPBE. In rev-vdW-DF2, all of them were too strong. RPBE's error is mostly that of NH₃ and two alkanes, which it binds too weakly or not at all. In rev-vdW-DF2, 7 differences between them of over 0.2 eV (0.61 on average) were 25% off, and 100% had the right sign. So rev-vdW-DF2 missed our pass mark (0.2 eV and 25%, with differences under 50% off and 85% right in sign). Trends between faces are barely tested. No measured case had a halogen, a precursor or a large ligand, or was on Mo or a compound.", "A random 75 early fragments were searched again, about three times as hard and from another seed. In rev-vdW-DF2 that found a state over 0.1 eV lower (3% of a mean formation energy) in 6 of them, by at most 0.8 eV. The larger ones among them had had about 50 to 65 starts on PET-MAD, where later ones have 112."], "formation_energy_eV": {"reaction": "2 CH4(g) → CH2C* + 3 H2(g)", "rev-vdW-DF2": 2.64, "r²SCAN+rVV10": 2.91, "optB88-vdW": 2.64, "RPBE": 3.36, "range": "0.72 eV, 25% of their mean size (0.27 eV without RPBE)", "signs": "agree"}, "in_rev-vdW-DF2": {"bonded": "C to 1 Al and 2 Rh; C to 1 Rh", "bonds_to_the_slab_Å": {"C1–Al(s)": [1.96], "C1–Rh(s)": [2.08, 2.16], "C2–Rh(s)": [2.33]}, "own_bonds_Å": {"C1–C2": 1.39, "C2–H3": 1.1, "C2–H4": 1.1}, "bader_charge_e": -0.88, "bader_charges_e": {"C1": -0.85, "C2": -0.1, "H3": 0.04, "H4": 0.03}, "work_function_eV": {"clean": 5.05, "with_it": 4.88}, "d_band_centre_of_the_bonded_atoms_when_clean_eV": -1.61, "largest_move_of_a_slab_atom_Å": 0.24, "wavenumbers_cm-1": "171 216 339 412 440 629 877 967 1292 1440 2973 3044", "poses_and_their_eV_above_it_on_the_structures_mesh": [["C to 1 Al and 2 Rh; C to 1 Rh", 0.0], ["C to 1 Al and 2 Rh", 0.06], ["C to 2 Rh; C to 1 Rh", 0.3], ["C to 2 Al and 1 Rh; C to 1 Rh", 0.38], ["C to 2 Al and 1 Rh", 0.47]], "structure_Å": "C1 0.00 0.00 1.22; C2 -1.01 -0.27 2.13; H3 -1.00 -1.19 2.72; H4 -1.64 0.53 2.56; Al(s) 1.30 -0.96 0.12; Rh(s) 0.14 1.59 -0.10; Rh(s) -1.54 -0.75 -0.09"}, "run_times": ["a search for a fragment's poses with the learned potential PET-MAD (68 atoms): 75 s on 16 vCPUs (AMD EPYC).", "relaxations with a learned potential, and not DFT (68 atoms): 8 s on one shared H100.", "rev-vdW-DF2 relaxation of a slab, 6 runs (64 to 68 atoms): 21 to 108 s each on 16 vCPUs (AMD EPYC).", "rev-vdW-DF2 single point on a slab, with a search for lower electronic states, 4 runs (64 to 68 atoms): 12 to 202 s each on 16 vCPUs (AMD EPYC, Intel Xeon).", "r²SCAN+rVV10 single point on a slab, with a search for lower electronic states, 2 runs (64 to 68 atoms): 55 to 83 s each on 16 vCPUs (AMD EPYC).", "optB88-vdW single point on a slab, with a search for lower electronic states, 2 runs (64 to 68 atoms): 19 to 30 s each on 16 vCPUs (AMD EPYC).", "RPBE single point on a slab, with a search for lower electronic states, 2 runs (64 to 68 atoms): 16 to 27 s each on 16 vCPUs (AMD EPYC, Intel Xeon).", "rev-vdW-DF2 force constants of an adsorbate by finite differences in the DFT code (68 atoms): 219 s on 16 vCPUs (AMD EPYC)."]}